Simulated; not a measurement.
{"formula": "BaNiO3", "space_group": "P6_3/mmc", "property": "point defect", "of": {"defect": "interstitial Ba"}, "method": {"name": "r²SCAN supercell at one k-point, searched from several starting structures in PBEsol, corrected for its size, and set against HSE06's band edges", "program": "VASP 6.6.1, with our DFT code for the band edges and the permittivity, and pydefect 0.10.1 for the correction", "known_error": "This sort of defect wasn't checked systematically, but donors' levels deeper than 0.1 eV were 0.4 eV from measured ones on average, and anion vacancies' 0.6 eV; formation energies were 0.5 eV off for Schottky and Frenkel pairs, nearly all in halides, and a like calculation of neutral oxygen vacancies was 0.8 eV off."}, "notes": ["Charges from +2 to 0 were calculated, in a supercell of 60 atoms whose images lie 9.6 Å apart. There, at one mean-value k-point, away from Γ, VASP relaxed six defect structures with PBEsol, and then, with r²SCAN, the best at each charge that the defect held. A relaxation stops, often at its first step in the second functional, once it is predicted to gain under 4 meV more in the first or 8 meV in the second, and that gain is counted. One that runs out of steps may have up to 50 meV left. The size correction (after Kumagai and Oba) uses a static permittivity of 12 to 103 by axis.", "Only its likeliest places were calculated, so a lower one may have been missed. Only the nearest neighbours are listed, so longer bonds may be left out. The host's Ni may turn high-spin beside a defect, which wasn't sought, so lower states may have been missed.", "The remaining notes are on the crystal's structure and ground state.", "The gap in r²SCAN is typically 20 to 30% too narrow, by our tests."], "caution": "Some of these results are doubtful; see the notes after them.", "values": {"stable_charges": null, "transition_levels": null}, "structure": {"cell": {"a": 5.65, "c": 4.779}, "sites": [["Ba", "2c", "1/3", "2/3", 0.25], ["Ni", "2a", 0, 0, 0], ["O", "6h", 0.8533, 0.7066, 0.25]], "relaxed_in": "r²SCAN", "starting_structure": "a calculated one from the Materials Project"}, "ground_state": {"method": "r²SCAN", "program": "our DFT code", "energy_above_hull_meV_per_atom": 0, "magnetic_order": "none"}, "notes_on_the_results": {"notes": ["The band edges are HSE06's, by our DFT code, 3.3 eV apart. Aligned by the mean electrostatic potential, HSE06's valence-band top lies 1.19 eV below r²SCAN's, and its conduction-band bottom 0.45 eV above r²SCAN's, whose gap is 1.61 eV with the supercell's settings. Unless it is said below, a deep level stays put while those edges move, so its depth changes by that edge's shift.", "The defect's levels aren't settled, since at a charge of +2, +1 and 0 the whole cell rearranged. Started from the same rearrangement, the perfect supercell gains nothing that matters in PBEsol, so the rearrangement is the defect's own, and reaches too far for this cell.", "The study goes on without counting those runs of the defect, so none of the numbers below is settled. That leaves no calculated state at a charge of +1 and 0, though one there may be stable. It may lie far lower, so any formation energy below may be far too high, and any charge beyond those that were calculated is a guess. As the Fermi level rises through the gap, the defect's charge goes from +2 to +1, then 0. (+2/+1) isn't settled: at a charge of +1, a state that holds its electron may be missing. (+1/0) isn't settled: at a charge of +1, a state that holds its electron may be missing. It isn't known whether the defect can turn negative.", "At a charge of +2, it has 3 O at 2.28 to 2.30 Å and 1 Ba at 2.73 Å, and one Ba atom has moved 1.4 Å away from it.", "Formation energy, not settled: 5.38 eV with the Fermi level in mid-gap (2.13 eV at the valence-band top and 8.47 eV or less at the conduction-band bottom), under the conditions of growth that favour the defect most, with a chemical potential, counted from the element at 0 K, of −3.98 eV for Ba, in equilibrium with solid BaO from the Materials Project and solid BaNiO₂ from the Materials Project. Under the conditions that favour it least, it costs 1.27 eV more.", "At a charge of +2, +1 and 0 at least one starting structure didn't settle, or rearranged the whole cell, and is left out. Not every starting structure settled in the search for a distortion that traps an electron at a charge of +2, so a lower state at a charge of +1 may have been missed.", "These further numbers aren't settled. States at a charge of +2 and +1 aren't counted, since the whole cell rearranged. If they are counted, then by r²SCAN's own states, at +2 and +1, (+2/+1) lies 0.98 eV below the conduction-band bottom. The formation energy in mid-gap is then 5.20 eV, under the conditions of growth that favour the defect most. At a charge of +1 the search for a trapped electron found one that is bound by 1.16 eV, but without the electron that structure relaxes in PBEsol to 0.40 eV below the counted one at +2. The distortion that traps the electron costs 0.62 eV, so that its light would peak at 1.47 eV.", "The remaining notes are on the crystal's structure and ground state.", "The crystal's relaxation began in space group P6_3mc with 10 atoms in the primitive cell, and ended within 0.03 Å of the higher symmetry of space group P6_3/mmc."]}, "run_times": {"this_property": ["Our DFT code, r²SCAN single point (10 atoms, 80 k-points): 7 s on 4 vCPUs (AMD EPYC).", "Our DFT code, HSE06 single point with band energies (10 atoms, 80 k-points, bands at 2 k-points): 26 s on 16 vCPUs (AMD EPYC).", "Our DFT code, r²SCAN single point with band energies (10 atoms, 150 k-points, bands at 4 k-points): 11 s on 4 vCPUs (AMD EPYC).", "Our DFT code, r²SCAN DFPT Γ-point phonons, permittivity and Born charges with their ground state (10 atoms, 150 k-points, further k-points of its own for the field's response): 18 s on 16 vCPUs (AMD EPYC).", "Our DFT code, r²SCAN DFPT Γ-point phonons with their ground state (10 atoms, 576 k-points): 32 s on 16 vCPUs (AMD EPYC).", "pydefect, finite-size charge corrections, 12 runs: 2 to 5 s each on 4 vCPUs, summing to 35 s.", "Its runs, timed or not, include those on the perfect crystal, and any on an element, but not those behind its hull of competing phases."]}}